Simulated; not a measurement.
{"formula": "La3Ni2Sn7", "space_group": "Cmmm", "property": "Bader charges", "method": {"name": "r²SCAN, with Bader's analysis of the density", "program": "our DFT code", "known_error": "In our tests on over 100 crystals, our DFT code's and VASP's mean charges of an element differed by 0.01 e in the median, and by about 0.3 e at most, in perchlorates, where our DFT code's match a calculation with all the electrons."}, "notes": ["Sites are numbered by element in the order of the structure's list, and are given only where an element's atoms differ by 0.05 e or more.", "A Bader charge is not an oxidation state: in a salt it's usually smaller, and in an alloy it also counts how the atoms share the space.", "Our own script averages the atoms' charges, and gives any maximum of the density on a bond between two like atoms of a non-metal or metalloid to those atoms.", "Electrons between the atoms, as in an electride, count as an atom's unless the density has a maximum there.", "The values leave out spin–orbit coupling."], "structure": {"cell": {"a": 4.621, "b": 27.708, "c": 4.645}, "sites": [["La", "2a", 0, 0, 0], ["La", "4j", 0, 0.3153, 0.5], ["Ni", "4i", 0, 0.1277, 0], ["Sn", "2c", 0.5, 0, 0.5], ["Sn", "4i", 0, 0.2183, 0], ["Sn", "4i", 0, 0.4101, 0], ["Sn", "4j", 0, 0.0898, 0.5]], "relaxed_in": "r²SCAN", "starting_structure": "a calculated one from the Materials Project"}, "values": {"mean_charges_e": {"La": 1.4, "Ni": -0.57, "Sn": -0.44}, "charges_of_unlike_sites_e": {"La1": 1.35, "La2": 1.43, "Sn1": -0.42, "Sn2": -0.78, "Sn3": -0.27, "Sn4": -0.27}, "mean_basin_volumes_Å3": {"La": 23.7, "Ni": 16.4, "Sn": 27.6}}, "ground_state": {"method": "r²SCAN", "program": "our DFT code", "energy_above_hull_meV_per_atom": 0, "magnetic_order": "none"}, "run_times": {"this_property": ["Our DFT code, r²SCAN single point with Bader charges (12 atoms, 432 k-points): 24 s on 16 vCPUs (AMD EPYC)."]}}